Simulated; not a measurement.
{"material": "amorphous Al₄₇Si₃₅Ti₁₁Ba₇ oxide", "nominal_atomic_percent": {"Al": 17.44, "Ba": 2.6, "O": 62.89, "Si": 12.99, "Ti": 4.08}, "how_its_cells_were_made": "The learned potential PET-MAD-S 1.6 cooled 6 melts of about 100 atoms (starting temperature 4000 to 4200 K) at 88 to 92 K/ps, with its pressure corrected to DFT's, to 45% of their starting temperature, and then to 300 K in a few ps. VASP, in r²SCAN+rVV10 without spin, then relaxed each glass's atoms and volume at 0 K. Springs kept the hot anions from pairing. So fast a quench leaves more disorder than a real glass has, and the composition may really crystallise or unmix.", "cell": "Number 2 of 6. One cell's values scatter about the glass's.", "atoms_in_the_cell": {"Al": 18, "Ba": 2, "O": 63, "Si": 13, "Ti": 4}, "structure": {"method": "A learned potential's quench, last relaxed in r²SCAN+rVV10 by our DFT code.", "cubic_cell_side_angstrom": 10.86, "positions_angstrom": {"Al": [[9.41, 0.86, 8.59], [10.09, 5.26, 2.35], [8.31, 6.9, 4.32], [5.82, 0.94, 8.81], [1.06, 0.77, 10.84], [3.73, 10.03, 9.23], [7.34, 8.9, 1.25], [4.49, 3.45, 7.05], [9.81, 1.23, 3.63], [9.14, 4.35, 10.06], [1.12, 7.48, 2.85], [0.04, 8.2, 5.18], [0.34, 4.94, 4.73], [9.53, 9.19, 2.69], [2.28, 4.18, 3.08], [8.37, 9.1, 6.74], [3.84, 9.36, 3.68], [2.87, 6.51, 4.76]], "Ba": [[5.98, 5.01, 1.86], [1.82, 0.82, 6.5]], "O": [[2.7, 8.03, 3.7], [4.45, 6.06, 4.09], [3.43, 10.13, 2.09], [7.53, 4.14, 9.44], [3.18, 0.02, 4.38], [8.86, 10.63, 3.46], [10.66, 4.01, 6.07], [7.52, 8.99, 10.12], [9.18, 7.98, 5.57], [5.19, 4.89, 6.47], [4.24, 2.14, 5.92], [10.59, 6.84, 1.88], [9.03, 4.35, 1.12], [1.08, 10.47, 1.49], [2.86, 9.2, 8.03], [3.9, 0.92, 8.7], [3.89, 2.86, 10.42], [0.62, 0.83, 4.06], [6.91, 5.98, 4.65], [1.22, 6.96, 8.08], [9.17, 9.96, 8.13], [3.52, 4.03, 1.78], [10.12, 5.5, 9.3], [2.14, 5.95, 2.3], [9.11, 9.33, 1.0], [0.8, 6.71, 4.66], [3.04, 3.34, 7.98], [5.53, 7.45, 9.39], [10.62, 7.99, 9.91], [3.08, 7.24, 6.31], [9.51, 2.63, 10.32], [2.83, 2.4, 3.52], [2.24, 4.79, 4.74], [0.13, 8.86, 3.55], [10.14, 1.71, 7.27], [9.97, 1.86, 1.98], [5.57, 9.98, 8.58], [4.06, 9.01, 10.76], [5.53, 3.76, 4.11], [5.87, 0.85, 10.52], [9.14, 2.24, 4.82], [7.43, 2.22, 1.3], [1.5, 1.87, 9.5], [0.95, 8.97, 6.4], [1.97, 8.06, 1.09], [6.12, 1.06, 4.06], [4.91, 1.83, 1.83], [5.52, 9.19, 4.02], [6.67, 10.48, 1.8], [7.7, 1.43, 8.64], [0.46, 4.17, 3.04], [2.2, 1.72, 1.2], [7.5, 10.24, 5.8], [7.3, 8.07, 7.61], [8.07, 8.16, 2.99], [5.77, 2.67, 8.07], [2.29, 10.4, 10.32], [3.98, 6.41, 0.4], [1.51, 5.94, 10.47], [10.33, 0.18, 10.04], [9.42, 5.58, 3.95], [8.19, 3.45, 6.97], [6.1, 7.65, 1.11]], "Si": [[6.25, 1.05, 1.17], [2.08, 8.07, 7.22], [4.93, 7.66, 0.0], [2.47, 9.62, 0.89], [3.01, 2.3, 9.18], [6.51, 8.62, 8.84], [5.53, 5.24, 4.95], [2.41, 6.47, 0.81], [7.35, 3.05, 8.27], [8.99, 2.61, 1.01], [3.59, 2.57, 1.12], [0.43, 6.57, 9.42], [9.55, 2.87, 6.24]], "Ti": [[9.49, 9.34, 10.02], [4.66, 2.13, 4.21], [2.07, 0.69, 3.02], [6.92, 10.32, 4.11]]}}, "density": {"method": "The volume that VASP's r²SCAN+rVV10 gave after the learned potential's quench.", "known_error": "It was 4% from the measured density (root mean square) in 45 oxide glasses and dense films.", "g_per_cm3": 3.01}, "thermal_conductivity": {"method": "Calculated by the harmonic theory of Allen and Feldman, in r²SCAN+rVV10 without spin, by our plane-wave PAW DFT code. That relaxed the cell's atoms again at its volume, to 0.003 eV/Å, and found its force constants by perturbation theory, at 500 eV and Γ. They were interpolated to 4×4×4 wavevectors, with the long-ranged forces of the Born charges. A mode's diffusivity sums its couplings to the others by the heat flux, and we gave that sum's delta function a Gaussian's standard deviation of 1.5 meV, which is four spacings of the lower half of the modes. The modes have Bose–Einstein statistics, and the structure is frozen at every temperature. Anharmonicity, the long free paths of sound waves, any electrons' heat and a film's interfaces are left out.", "known_error": "It usually reads low, and it failed its check on films. For about 55 bulk oxide glasses at room temperature, it gave a median 0.8 of the measured value, and 0.65 to 1.1 for eight in ten. About a quarter of those were measured as diffusivities, which we multiplied by our own heat capacities. For 19 oxide and nitride films the median was 0.8 too, but that range was 0.5 to 1.6, and it predicted the changes between one laboratory's films no better than assuming none. In–Zn and In–Ga–Zn oxides read 0.45 to 0.75, and no oxide of Hf or Zr could be checked. Other temperatures are nearly unchecked, and the cold values can be much lower still, as Si₃N₄'s was at 100 K.", "cautions": ["Some of these results are doubtful; see the notes after them."], "at_300_k_w_per_m_k": 0.959, "along_x_y_and_z_at_300_k_w_per_m_k": [1.01, 0.869, 0.999], "by_temperature_w_per_m_k": {"100 K": 0.446, "150 K": 0.639, "200 K": 0.78, "250 K": 0.883, "300 K": 0.959, "400 K": 1.06, "500 K": 1.12, "600 K": 1.16}, "notes_on_the_results": {"cautions": ["In this cell, some interpolated modes away from Γ are imaginary, and are left out.", "In this cell, halving or doubling the Gaussian changes the value at 100 K by 11%."]}}, "dielectric_response": {"method": "Perturbation theory in r²SCAN+rVV10 by our DFT code, on a shifted 2×2×2 mesh, with the ions' part from the harmonic modes at Γ. One soft mode can dominate that part in a cell.", "known_error": "These weren't themselves checked against measurements. In 356 oxide cells both constants were a median 2% above those of a method in VASP, whose static constant erred by about 25% against measured oxides. That one was 1.6 to 1.8 times too high for five of nine films with much La or Zr, and only 0.4 to 0.6 of the four highest measured constants, those of Nb₂O₅, SrTa₂O₆, LaLuO₃ and a bismuth borate.", "electronic_dielectric_constant": 2.74, "static_dielectric_constant": 7.67, "mean_born_charges_e": {"Al": 2.77, "Ba": 2.65, "O": -1.79, "Si": 3.21, "Ti": 3.99}}, "run_times": ["r²SCAN+rVV10 relaxation, perturbation theory with a field and Allen–Feldman sums in our DFT code (100 atoms): 423 s on 16 vCPUs (AMD EPYC)."]}